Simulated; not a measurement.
{"formula": "Y2Cu(SO4)2(TeO3)2", "space_group": "P-1", "property": "surface energy and band edges", "of": {"face": "(0 1 0)", "termination": "O, with O at 0.17 Å and Te at 1.16 Å beneath it as cut"}, "method": {"name": "r²SCAN on a slab, with HSE06 for the band edges that are marked so", "program": "dft", "known_error": "Magnets with a gap are untested, and on ten faces of other crystals ionisation energies were on average 0.8 eV too low in r²SCAN and 0.4 eV off in HSE06, and up to 1.7 and 1.1 too low."}, "notes": ["The slab was started in the crystal's magnetic order, and no other was tried at the face.", "The moments are sizes, for each element's outermost atoms, however deep those lie. Each is within a sphere whose radius is about 0.4 of its atom's shortest bond, so a change in that bond at the face changes the value by that alone.", "The cut breaks 5.0 Y–O (2.32 Å) bonds per nm², for the two new faces together.", "The slab's atoms weren't shaken in DFT, so any distortion that orders the orbitals at the face may have been missed. In our tests with a U on six faces whose ions have a choice of orbitals, shaking lowered two surface energies, by 12 and 23%.", "The slab is bare and stoichiometric. A learned potential (PET-OMat) chose its cut and starting positions, from which r²SCAN relaxed it, with its middle held. A reconstruction may have been missed.", "The values leave out spin–orbit coupling.", "The remaining notes are on the crystal's structure and ground state.", "r²SCAN can choose the wrong magnetic order, or give one to a crystal that really has none."], "caution": "The crystal's structure or ground state is in some doubt; see the notes after the results.", "structure": {"cell": {"a": 5.162, "b": 7.847, "c": 8.132, "alpha": 62.34, "beta": 74.11, "gamma": 85.26}, "sites": [["Y", "2i", 0.0673, 0.2505, 0.5206], ["Cu", "1a", 0, 0, 0], ["Te", "2i", 0.4925, 0.7279, 0.1528], ["S", "2i", 0.2568, 0.7461, 0.7507], ["O", "2i", 0.1477, 0.5842, 0.7391], ["O", "2i", 0.1415, 0.7436, 0.937], ["O", "2i", 0.1773, 0.9212, 0.5935], ["O", "2i", 0.2528, 0.928, 0.1562], ["O", "2i", 0.2542, 0.56, 0.3885], ["O", "2i", 0.2705, 0.1864, 0.7568], ["O", "2i", 0.4473, 0.2606, 0.2861]], "relaxed_in": "r²SCAN", "starting_structure": "a measured one from the Crystallography Open Database", "slab": {"atoms": 126, "thickness_A": 20.8, "surface_cell": {"a": 8.13, "b": 10.32, "gamma": 74.1}}}, "values": {"surface_energy_J_per_m2": 0.35, "ionisation_energy_eV": 6.83, "electron_affinity_eV": 5.14, "ionisation_energy_hse06_eV": 8.33, "electron_affinity_hse06_eV": 3.98, "gap_at_face_eV": 1.69, "tensile_surface_stress_averaged_over_directions_N_per_m": 0.1, "outer_atoms_move_out_from_slab_middle_A": {"O": -0.17}, "moment_within_spheres_of_topmost_atoms_μB": {"Cu": 0.69}, "their_moment_within_spheres_in_the_crystal_μB": {"Cu": 0.69}}, "ground_state": {"method": "r²SCAN", "program": "dft", "energy_above_hull_meV_per_atom": 0, "magnetic_order": "antiferromagnetic"}, "notes_on_the_results": {"notes": ["The remaining notes are on the crystal's structure and ground state.", "Without a U, the gap in r²SCAN of a compound with moments on an open d shell can be several times too narrow."]}, "run_times": {"this_property": ["The learned potential PET-OMat, first guess at the structure, which DFT may not use (42 atoms): 17 s on 4 vCPUs (AMD EPYC).", "The learned potential PET-OMat, screening and relaxations of candidate slabs, 4 runs: from 2.9 min (at most 96 atoms, 1 face) to 21 min (at most 200 atoms, 9 faces) on 16 vCPUs, summing to 33 min.", "r²SCAN relaxation in a fixed cell, 8 runs (spin-polarised, cell with vacuum): from 87 s (84 atoms, 6 k-points, 8 steps) to 6.2 min (126 atoms, 9 k-points, 7 steps) on 16 vCPUs (AMD EPYC), summing to 26 min.", "r²SCAN single point, 16 runs (spin-polarised): from 21 s (42 atoms, 24 k-points) to 4.9 min (126 atoms, 12 k-points, cell with vacuum) on 16 vCPUs (AMD EPYC), summing to 22 min.", "r²SCAN single point with band energies, 5 runs (spin-polarised): from 22 s (42 atoms, 18 k-points, bands at 1 k-point) to 8.5 min (126 atoms, 12 k-points, bands at 17 k-points, cell with vacuum) on 16 vCPUs (AMD EPYC), summing to 21 min.", "HSE06 single point with band energies (42 atoms, 18 k-points, bands at 2 k-points, spin-polarised): 1.8 min on 32 vCPUs (AMD EPYC).", "HSE06 single point, 4 runs (84 atoms, spin-polarised, cell with vacuum): from 90 min to 2.0 h (both of those: 4 k-points) on 32 vCPUs (AMD EPYC), summing to 6.9 h.", "Together these used 250 vCPU-hours.", "These runs were for 4 cuts of its faces together."]}}